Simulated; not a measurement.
{"formula": "SrAgRhF6", "space_group": "P312", "property": "relaxed structure and formation energy", "method": {"name": "r²SCAN", "program": "dft", "known_error": "On oxides and halides in our tests, it missed measured formation enthalpies by 0.07 eV per atom and volumes by 1% on average. Its competing phases and elements may have used any of our builds. Put on one zero, their energies agreed within 0.13 meV per atom in nine of ten, but about one magnetic run in fifty ended in another state."}, "notes": ["A learned potential took the relaxation's first steps, and DFT finished it. No distortion of lower symmetry was looked for, except any that an order of spins or orbitals brings, so the crystal may be unstable against one.", "The hull is built from a list of measured and predicted phases of these elements, in the same method. Most of those were relaxed by a learned potential and then loosely by DFT, which in a few left the potential's cell as it was.", "In our tests the cohesive energies of 22 transition metals missed by 0.4 eV per atom on average, and a compound carries its elements' errors in proportion.", "The formation energy is relative to fcc Ag, fcc Sr (ferromagnetic in r²SCAN, unlike the real metal; the moments lower that metal by about 8 meV per Sr atom), fcc Rh and F₂ molecules.", "Our list of phases has no other structure of this formula, so none was compared.", "r²SCAN puts Cu's and Ag's filled d levels too high, so such a compound's gap is typically 1 to 2 eV too narrow, and can close."], "structure": {"cell": {"a": 5.774, "c": 4.96}, "sites": [["Ag", "1a", 0, 0, 0], ["Sr", "1d", "1/3", "2/3", 0.5], ["Rh", "1e", "2/3", "1/3", 0], ["F", "6l", 0.3882, 0.0447, 0.7728]], "relaxed_in": "r²SCAN", "before_relaxation": {"source": "a calculated one from the Alexandria database", "space_group": "P312", "cell": {"a": 5.869, "c": 5.002}, "sites": [["Ag", "1a", 0, 0, 0], ["Sr", "1d", "1/3", "2/3", 0.5], ["Rh", "1e", "2/3", "1/3", 0], ["F", "6l", 0.3871, 0.0435, 0.7725]]}}, "values": {"formation_energy_eV_per_atom": -2.454, "energy_above_hull_meV_per_atom": 49, "cohesive_energy_eV_per_atom": 4.16, "band_gap_eV": 2.5, "gap_is_direct": false, "least_direct_gap_eV": 2.54, "density_g_per_cm3": 4.78, "volume_Å3_per_atom": 15.91, "magnetic_order": "none", "dimensions_of_bonding": 3, "is_polar": false, "nearest_neighbours_Å": {"Rh–F": 1.99, "Ag–F": 2.4, "Sr–F": 2.45}, "neighbours": {"Ag": "6 F at 2.40 Å [AgF₆ octahedron, angles 72 to 100°]", "Sr": "6 F at 2.45 Å [SrF₆ octahedron, angles 79 to 97°]", "Rh": "6 F at 1.99 Å [RhF₆ octahedron]", "F": "1 Rh at 1.99 Å, 1 Ag at 2.40 Å and 1 Sr at 2.45 Å"}, "shortest_distances_of_other_pairs_Å": {"Ag–Rh": 3.33}, "lowest_mixture_of_other_formulas": [{"formula": "Sr2RhF7", "space_group": "P2_1/c", "share_of_atoms": 0.556, "formation_energy_eV_per_atom": -3.289, "structure_is_from": "the Materials Project"}, {"formula": "Ag3RhF6", "space_group": "P2_1/c", "share_of_atoms": 0.37, "formation_energy_eV_per_atom": -1.463, "structure_is_by_analogy": true}, {"formula": "RhF3", "space_group": "R-3c", "share_of_atoms": 0.074, "formation_energy_eV_per_atom": -1.811, "structure_is_from": "the Materials Project"}], "energy_above_that_mixture_meV_per_atom": 49}, "notes_on_the_results": {"notes": ["Through its 6 F, Ag shares edges with 3 Rh, and corners with 6 Sr. Through its 6 F, Sr shares corners with 6 Ag and 6 Rh. Through its 6 F, Rh shares edges with 3 Ag, and corners with 6 Sr.", "No moments survive from a start with parallel spins.", "The band gap is indirect, from M to a point near k = (0.33, 0.33, 0.15). The least direct gap lies at a point near k = (0.34, 0.33, 0.04). Here k is in the reciprocal axes of the conventional cell."]}, "run_times": {"relaxation_and_ground_state": ["The learned potential PET-MAD, first guess at the structure, which DFT may not use (9 atoms): 15 s on 4 vCPUs (Intel Xeon).", "r²SCAN single point, 2 runs (9 atoms): 11 s (80 k-points, spin-polarised) and 15 s (324 k-points) on 4 vCPUs (AMD EPYC).", "r²SCAN relaxation (9 atoms, 80 k-points, 5 steps): 13 s on 4 vCPUs (AMD EPYC).", "r²SCAN single point with band energies, 3 runs (9 atoms, 80 k-points): from 9 s (bands at 24 k-points) to 14 s (bands at 75 k-points) on 4 vCPUs (AMD EPYC), summing to 35 s.", "Together these used 5.9 vCPU-minutes."]}}